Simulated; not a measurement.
{"formula": "MgZn3Se4", "space_group": "P-43m", "property": "a dopant's or impurity's charge states, levels and formation energy", "of": {"defect": "Bi on Mg's site"}, "series": ["Guests on Mg's site in MgZn3Se4 (P-43m)", "Bi on Mg's site in different crystals"], "results": {"r²SCAN": {"method": {"name": "r²SCAN supercell at one k-point, searched from several starting structures in PBEsol, corrected for its size, and set against HSE06's band edges, with the energies of the states that are stable or nearly so from a larger supercell of 96 atoms", "program": "VASP 6.6.1 for the supercells and the alignment of the band edges, and our DFT code for the host's permittivities, gap in HSE06 and competing phases, with our own scripts for the search, the relaxations and the size correction", "known_error": "As it's run here, against 16 measured levels of s and p elements on a site (12 in Si or Ge), this method was 0.09 eV off on average, or 7% of the gap (34% at worst), where guessing mid-gap is 31% off. That passed our mark. It gave no value for 2 more. The tests of the method as it's run here weren't blind: the calculation, and our rules for which values count, were refined after results on those cases had been seen, though nothing was fitted to them. Formation energies were checked only for 8 interstitial 3d metals in Si, and were 0.43 eV (16%) from measured ones on average, and mostly too low.", "formation_energies": "They are VASP's, all lowered by 0.01 eV, which is our DFT code's difference from it on single points at a charge of +1, each with its own elements. That is because VASP's PAW files here are lighter."}, "values": {"host_band_gap_in_HSE06_eV": 2.64, "stable_charges": [1, 0], "further_charges_may_be_stable": true, "transition_levels": [{"charges": "+1/0", "rests_on": "the carrier's orbital in the distorted cell without it, which avoids self-interaction", "above_valence_band_eV": 2.08, "below_conduction_band_eV": 0.56, "kind": "electron localised at the defect"}], "formation_energy_with_fermi_level_at_valence_band_top_eV": {"+1": -0.26, "0": 1.82, "-1": 4.69, "-2": 8.0}, "formation_energy_with_fermi_level_in_mid_gap_eV": 1.06, "growth_for_these_energies": {"favours_the_defect": "most", "chemical_potentials_from_elements_at_0_K_eV": {"Bi": 0.0, "Mg": -2.23}, "in_equilibrium_with": ["the phases into which the crystal would decompose, in its place", "elemental Bi", "solid Bi₂Se₃ from the Materials Project", "solid MgSe from the Materials Project"]}, "unpaired_electrons": {"+1": 0, "0": 1}, "capture_of_a_carrier": {"charge_before": 0, "captures": "hole", "zero_phonon_line_eV": 2.08, "relaxation_energy_eV": 0.75, "mean_phonon_energy_meV": 13, "huang_rhys_factor": 57.8, "classical_barrier_to_nonradiative_capture_eV": 0.58, "emission_peak_if_radiative_eV": 1.32, "emission_width_at_300_K_eV": 0.47}}, "bader_charges": {"method": "Bader's partition of r²SCAN's density in our DFT code, on VASP's structures and spins, in units of e. They are usually much smaller than formal charges.", "by_the_cell's_charge": {"+2": {"guest": 1.11, "atom_that_it_replaces": 1.64, "nearest_neighbours": [{"element": "Se", "count": 4, "mean_charge": -0.68, "in_the_perfect_crystal": -1.04}]}, "+1": {"guest": 1.12, "atom_that_it_replaces": 1.64, "nearest_neighbours": [{"element": "Se", "count": 4, "mean_charge": -0.79, "in_the_perfect_crystal": -1.04}]}}}, "second_code": {"method": "Our DFT code repeated the stable states in r²SCAN as single points on VASP's structures and spins, with its own PAW files and its own energies of the elements. It then searched each for a lower electronic state, with the spin free and the atoms held. The structures, the band edges, any change in a larger supercell and any hydrogen-like estimate are taken from the first calculation, so those aren't checked. For a localised carrier only the closed shell at its structure was repeated, since its energy is taken from that.", "levels_above_valence_band": {"(+1/0)": {"VASP_eV": 2.08, "dft_eV": 2.09, "difference_as_percent_of_the_gap": 0.4}}, "formation_energy_from_the_elements_in_mid_gap": {"VASP_eV": 3.31, "dft_eV": 3.29, "difference_as_percent": -0.5}, "search_by_charge": {"+2": "It found no state more than 0.05 eV lower.", "+1": "It found no state more than 0.05 eV lower."}}}, "HSE06": {"method": {"name": "HSE06 supercell at one k-point, with the atoms relaxed from where r²SCAN left them after a search in PBEsol, and also from where the other hybrid did, and corrected for its size, with r²SCAN's changes of energy in a larger supercell of 96 atoms", "program": "Our DFT code, after the semilocal runs in VASP 6.6.1, with our own scripts for the search, the relaxations and the size correction", "known_error": "As it's run here, against 18 measured levels of s and p elements on a site (13 in Si or Ge), this method was 0.08 eV off on average, or 9% of the gap (36% at worst), and mostly too high, where guessing mid-gap is 32% off. That passed our mark. The tests of the method as it's run here weren't blind: the calculation, and our rules for which values count, were refined after results on those cases had been seen, though nothing was fitted to them."}, "values": {"host_band_gap_eV": 2.64, "stable_charges": [1, 0], "further_charges_may_be_stable": true, "transition_levels": [{"charges": "+1/0", "above_valence_band_eV": 2.3, "below_conduction_band_eV": 0.34}], "capture_of_a_carrier": {"charge_before": 0, "captures": "hole", "zero_phonon_line_eV": 2.3, "relaxation_energy_eV": 0.78, "mean_phonon_energy_meV": 13, "huang_rhys_factor": 58.8, "classical_barrier_to_nonradiative_capture_eV": 0.73, "emission_peak_if_radiative_eV": 1.51, "emission_width_at_300_K_eV": 0.48}}}, "DD-RSH-CAM": {"method": {"name": "DD-RSH-CAM supercell at one k-point, with the atoms relaxed from where r²SCAN left them after a search in PBEsol, and corrected for its size, with r²SCAN's changes of energy in a larger supercell of 96 atoms", "program": "Our DFT code, after the semilocal runs in VASP 6.6.1, with our own scripts for the search, the relaxations and the size correction", "known_error": "As it's run here, against 16 measured levels of s and p elements on a site (13 in Si or Ge), this method was 0.10 eV off on average, or 10% of the gap (42% at worst), and mostly too high, where guessing mid-gap is 31% off. That passed our mark. It gave no value for 2 more. The tests of the method as it's run here weren't blind: the calculation, and our rules for which values count, were refined after results on those cases had been seen, though nothing was fitted to them."}, "values": {"host_band_gap_eV": 3.37, "stable_charges": [1, 0, -1], "further_charges_may_be_stable": true, "transition_levels": [{"charges": "+1/0", "above_valence_band_eV": 2.64, "below_conduction_band_eV": 0.73}, {"charges": "0/-1", "above_valence_band_eV": 3.13, "below_conduction_band_eV": 0.25}], "capture_of_a_carrier": {"charge_before": 0, "captures": "hole", "zero_phonon_line_eV": 2.64, "relaxation_energy_eV": 0.82, "mean_phonon_energy_meV": 14, "huang_rhys_factor": 57.9, "classical_barrier_to_nonradiative_capture_eV": 1.0, "emission_peak_if_radiative_eV": 1.82, "emission_width_at_300_K_eV": 0.49}}}}, "agreement": "The functionals r²SCAN, HSE06 and DD-RSH-CAM agree that this defect can turn positive (a donor level), but not on whether it can also turn negative (an acceptor level): in r²SCAN and HSE06 it is stable at a charge of +1 and 0; in DD-RSH-CAM at +1, 0 and −1. A level counts here however deep it is, and needn't dope the crystal. Further charges may be stable in each. The one level that can be compared is (+1/0): r²SCAN, HSE06 and DD-RSH-CAM put it 79%, 87% and 78% of the way up their gaps, and differ by 9% of the gap. These results aren't independent: the hybrids start from r²SCAN's structures and spins, or from each other's, and try no other charge, and r²SCAN takes HSE06's band edges.", "formation_energy_from_the_elements_in_mid_gap": {"about": "The guest comes from its element at 0 K, and any atom that it replaces returns to its own, so no compound limits their chemical potentials. The Fermi level is in the middle of HSE06's gap, and each method has its own lowest charge there. The elements have r²SCAN's structures and magnetic orders in each method, but for weak moments and moves worth under 0.05 eV, and any change that r²SCAN found in a larger supercell is added in each. Unless it's noted otherwise, the r²SCAN and rev-vdW-DF2 values are VASP's, shifted by our DFT code's difference from it on single points in r²SCAN. The HSE06 value comes from the same code and supercells as its levels, with no dispersion forces. The rev-vdW-DF2 value comes from single points in VASP on r²SCAN's structures and spins, at each charge within 0.5 eV of the lowest in r²SCAN. HSE06's and rev-vdW-DF2's formation energies haven't been checked against measurements.", "r²SCAN": {"program": "VASP, shifted towards our DFT code", "charge": 1, "energy_eV": 3.29}, "HSE06": {"program": "our DFT code", "charge": 1, "energy_eV": 3.32, "by_charge_with_fermi_level_at_valence_band_top_eV": {"+1": 2.0, "0": 4.29}}, "rev-vdW-DF2": {"program": "VASP, shifted towards our DFT code", "charge": 1, "energy_eV": 3.01}, "agreement": {"on_the_sign": "they agree", "spread_eV": 0.31, "spread_as_percent_of_the_mean_size": 10}}, "explaining_quantities": {"about": "These are for the first supercell, and the charges that came out stable, except those whose energy is only an estimate. Each functional relaxes from the last one's structure, and stops once it's predicted to gain under 8 meV more (16 in r²SCAN, after its first step), so distances may be a few hundredths of an Å off its own minimum, or still the last one's. One k-point can split bonds that should be equal, by as much as 6% for a soft centre in a narrow gap, and so a splitting of that size doesn't show a real distortion. A guest's move off its site may be false too. Orbitals are Kohn–Sham ones at the supercell's one k-point, which misses the band edges, and count from that functional's own valence-band top with no correction for the cell's charge, so they aren't transition levels. The nearest atoms needn't all be bonded.", "host_band_edges_on_r²SCAN's_structure_with_the_mean_potentials_aligned": {"r²SCAN": {"valence_band_top_eV": 0.0, "conduction_band_bottom_eV": 2.12}, "HSE06": {"valence_band_top_eV": -0.35, "conduction_band_bottom_eV": 2.29}}, "host_static_permittivity_in_r²SCAN_principal_values": [8.8, 8.8, 8.8], "r²SCAN": {"moments_and_shares": "within VASP's atomic spheres", "nearest_atoms_of_the_replaced_atom_Å": {"Se": [2.54, 2.54, 2.54, 2.54]}, "by_charge": {"+2": {"is_settled": false, "nearest_atoms_Å": {"Se": [2.74, 2.74, 2.75, 2.75]}, "guest_off_its_site_Å": 0.0, "largest_move_of_a_host_atom_Å": 0.2, "the_cell's_moment_μB": 1, "moment_on_the_guest_μB": -0.01, "highest_filled_orbital": {"eV": -0.16, "percent_on_the_guest": 12}, "lowest_empty_orbital": {"eV": 0.27, "percent_on_the_guest": 13}}, "+1": {"no_atom_moved_in_this_functional": true, "nearest_atoms_Å": {"Se": [2.78, 2.78, 2.78, 2.78]}, "guest_off_its_site_Å": 0.0, "largest_move_of_a_host_atom_Å": 0.24, "the_cell's_moment_μB": 0, "highest_filled_orbital": {"eV": 0.26, "percent_on_the_guest": 12}, "lowest_empty_orbital": {"eV": 2.75, "percent_on_the_guest": 50}}, "0": {"nearest_atoms_Å": {"Se": [2.78, 2.78, 2.79, 3.2]}, "guest_off_its_site_Å": 0.66, "largest_move_of_a_host_atom_Å": 0.39, "percent_of_the_trapped_carrier_on_the_guest": 58}}}, "HSE06": {"moments_and_shares": "Hirshfeld's and Voronoi's, in our DFT code", "nearest_atoms_of_the_replaced_atom_Å": {"Se": [2.54, 2.54, 2.54, 2.54]}, "by_charge": {"+2": {"is_settled": false, "nearest_atoms_Å": {"Se": [2.72, 2.72, 2.72, 2.72]}, "guest_off_its_site_Å": 0.01, "largest_move_of_a_host_atom_Å": 0.18, "the_cell's_moment_μB": 1, "moment_on_the_guest_μB": 0.04, "highest_filled_orbital": {"eV": 0.01, "percent_on_the_guest": 11}, "lowest_empty_orbital": {"eV": 0.83, "percent_on_the_guest": 11}}, "+1": {"nearest_atoms_Å": {"Se": [2.77, 2.77, 2.77, 2.77]}, "guest_off_its_site_Å": 0.0, "largest_move_of_a_host_atom_Å": 0.23, "the_cell's_moment_μB": 0, "highest_filled_orbital": {"eV": 0.41, "percent_on_the_guest": 10}, "lowest_empty_orbital": {"eV": 3.31, "percent_on_the_guest": 38}}, "0": {"nearest_atoms_Å": {"Se": [2.77, 2.77, 2.78, 3.17]}, "guest_off_its_site_Å": 0.68, "largest_move_of_a_host_atom_Å": 0.38, "the_cell's_moment_μB": 1, "moment_on_the_guest_μB": 0.55, "highest_filled_orbital": {"eV": 1.73, "percent_on_the_guest": 46}, "lowest_empty_orbital": {"eV": 3.07, "percent_on_the_guest": 46}}}}, "DD-RSH-CAM": {"moments_and_shares": "Hirshfeld's and Voronoi's, in our DFT code", "nearest_atoms_of_the_replaced_atom_Å": {"Se": [2.53, 2.53, 2.53, 2.53]}, "by_charge": {"+2": {"is_settled": false, "nearest_atoms_Å": {"Se": [2.71, 2.71, 2.71, 2.71]}, "guest_off_its_site_Å": 0.01, "largest_move_of_a_host_atom_Å": 0.19, "the_cell's_moment_μB": 1, "moment_on_the_guest_μB": 0.04, "highest_filled_orbital": {"eV": 0.12, "percent_on_the_guest": 11}, "lowest_empty_orbital": {"eV": 1.44, "percent_on_the_guest": 12}}, "+1": {"nearest_atoms_Å": {"Se": [2.78, 2.78, 2.78, 2.78]}, "guest_off_its_site_Å": 0.0, "largest_move_of_a_host_atom_Å": 0.26, "the_cell's_moment_μB": 0, "highest_filled_orbital": {"eV": 0.51, "percent_on_the_guest": 10}, "lowest_empty_orbital": {"eV": 3.84, "percent_on_the_guest": 38}}, "0": {"nearest_atoms_Å": {"Se": [2.78, 2.79, 2.8, 3.18]}, "guest_off_its_site_Å": 0.7, "largest_move_of_a_host_atom_Å": 0.41, "the_cell's_moment_μB": 1, "moment_on_the_guest_μB": 0.56, "highest_filled_orbital": {"eV": 1.84, "percent_on_the_guest": 47}, "lowest_empty_orbital": {"eV": 3.61, "percent_on_the_guest": 46}}, "-1": {"nearest_atoms_Å": {"Zn": [2.72], "Se": [2.78, 2.78, 2.85, 3.34]}, "guest_off_its_site_Å": 0.73, "largest_move_of_a_host_atom_Å": 0.94, "the_cell's_moment_μB": 0, "highest_filled_orbital": {"eV": 1.72, "percent_on_the_guest": 34}, "lowest_empty_orbital": {"eV": 4.38, "percent_on_the_guest": 30}}}}}, "structure": {"host": {"relaxed_in": "r²SCAN", "relaxed_by": "our DFT code", "cell": {"a": 5.738}, "sites": [["Mg", "1a", 0, 0, 0], ["Zn", "3c", 0, 0.5, 0.5], ["Se", "4e", 0.2562, 0.2562, 0.2562]], "starting_structure": "an ordered model of a disordered alloy, made by putting other elements into a structure from the Materials Project or the Crystallography Open Database and relaxing it with the learned potential PET-OMat"}, "defect_in_r²SCAN": {"supercell_vectors_Å": [[-5.738, -5.738, 5.738], [-5.738, 5.738, 5.738], [-5.738, 0.0, -11.475]], "the_16_nearest_atoms_from_the_guest_by_charge_Å": {"+2, not settled": [["Se", 1.59, 1.58, 1.58], ["Se", -1.59, -1.58, 1.58], ["Se", 1.59, -1.58, -1.58], ["Se", -1.59, 1.59, -1.58], ["Zn", -0.08, -2.93, -2.93], ["Zn", 0.09, -2.93, 2.93], ["Zn", -2.95, -2.92, -0.09], ["Zn", 2.95, -2.92, 0.09], ["Zn", -2.94, 0.06, 2.93], ["Zn", 2.95, 0.06, -2.93], ["Zn", -0.05, 2.93, 2.95], ["Zn", 0.05, 2.94, -2.95], ["Zn", -2.95, -0.07, -2.95], ["Zn", 2.95, -0.07, 2.95], ["Zn", -2.96, 2.94, 0.06], ["Zn", 2.96, 2.94, -0.05]], "+1": [["Se", 1.6, -1.62, -1.6], ["Se", -1.59, -1.62, 1.6], ["Se", 1.61, 1.6, 1.61], ["Se", -1.61, 1.6, -1.61], ["Zn", -2.92, 0.02, 2.91], ["Zn", 2.92, 0.02, -2.91], ["Zn", -0.02, 2.92, 2.93], ["Zn", 0.03, 2.92, -2.93], ["Zn", -2.93, 2.92, 0.02], ["Zn", -2.92, -2.93, -0.05], ["Zn", 2.94, 2.92, -0.03], ["Zn", -0.05, -2.93, -2.93], ["Zn", 0.05, -2.94, 2.93], ["Zn", -2.93, -0.05, -2.93], ["Zn", 2.93, -2.94, 0.05], ["Zn", 2.94, -0.05, 2.93]], "0": [["Se", 2.09, 1.28, 1.3], ["Se", -1.28, 1.27, -2.12], ["Se", -1.26, -2.13, 1.27], ["Se", 1.82, -1.88, -1.84], ["Zn", -2.54, -0.42, 2.52], ["Zn", -2.54, 2.52, -0.4], ["Zn", 0.37, 2.54, 2.55], ["Se", -3.88, 1.06, 1.06], ["Se", -1.1, 1.07, 3.87], ["Se", -1.11, 3.87, 1.1], ["Zn", 3.33, 2.54, -0.41], ["Zn", 3.33, -0.43, 2.55], ["Zn", -2.53, -3.35, -0.44], ["Zn", 0.42, 2.55, -3.35], ["Zn", -2.54, -0.44, -3.36], ["Zn", 0.43, -3.37, 2.54]]}}}, "notes": {"on all the methods": ["Charges from +3 to −3 were calculated, in a supercell of 48 atoms whose images lie 9.9 Å apart. There, at one mean-value k-point, away from Γ, VASP relaxed 69 defect structures with PBEsol, and then, with r²SCAN, the best at each charge that the defect held. A relaxation stops, often at its first step in the second functional, once it is predicted to gain under 4 meV more in the first or 8 meV in the second (16 after its first step), and that gain is counted. One that runs out of steps may have up to 50 meV left. The size correction (after Kumagai and Oba) uses a static permittivity of 8.8. Of the structures in PBEsol, 32 began from random distortions, at charges of +2, +1, 0 and −1. Where PBEsol left other forms near the best there, the lowest few were relaxed in r²SCAN too. Last, nine in PBEsol began from the best structure of a nearby charge. That stage found no clearly lower state that is counted.", "Only the nearest neighbours are listed, so longer bonds may be left out.", "Every value leaves out spin–orbit coupling, which in r²SCAN narrows the host's gap by 0.12 eV (6%).", "The host was relaxed with its symmetry kept. On a coarser k-mesh that both codes took, VASP's gap with the supercell's PAW files differs from our DFT code's in HSE06 by −0.017 eV (−0.7%), and in DD-RSH-CAM by −0.040 eV (−1.2%).", "DD-RSH-CAM's share of exact exchange comes from the electronic permittivity in r²SCAN, and wasn't made self-consistent. Fitted to the screening in the random-phase approximation on r²SCAN's bands, its inverse range is 1.21 Å⁻¹.", "The search can still miss a lower structure. In 91 settled defects of a random sample, twelve further random starting structures at each charge that they held lowered the least energy at some Fermi level by over 0.1 eV in 11, in r²SCAN's first supercell. The median of those falls was 0.4 eV (17% of the gap), and the largest 1.9 eV. Counting unstable charges too, 27 of 424 states fell by over 0.1 eV. This record's values include no such further random structures.", "To scale any error here, 0.1 eV is 3.8% of this crystal's gap in HSE06. The tests and other runs of ours that the methods' notes cite mostly used earlier builds of the programs."], "on r²SCAN": ["Aligned by the mean electrostatic potential, HSE06's valence-band top lies 0.35 eV below r²SCAN's, and its conduction-band bottom 0.17 eV above r²SCAN's, whose gap is 2.12 eV with the supercell's settings. Unless it is said below, a deep level stays put while those edges move, so its depth changes by that edge's shift.", "With r²SCAN, VASP also relaxed the states that are stable or nearly so in a larger supercell, of 96 atoms whose images lie 14.1 Å apart, and corrected them likewise. That changed their energies by −0.06 eV at +2, −0.05 eV at +1, −0.03 eV at 0, −0.02 eV at 0 with the electron trapped and +0.06 eV at −1. The results include those changes, while the structures and the relaxation that follows a capture are the first cell's. Any other charge takes the change of the nearest one that was repeated without a trapped carrier. Counting from the valence-band top, the first cell alone gave (+2/+1) at 0.15 eV; (+1/0) at 2.05 eV. Not all of that is settled.", "At the level (+1/0) the electron is localised on a single Bi (one with 4 Se neighbours). Its energy is taken from the orbital that it fills, in the distorted cell with that orbital empty, since r²SCAN would spread it out, and moves with the conduction-band bottom from r²SCAN to HSE06. It isn't known whether the defect can turn negative, since no starting structure put a second electron into the first one's distortion.", "At a charge of +2, with one unpaired electron and 82% of the atoms' spin on four Se, it has 4 Se at 2.74 Å, where Mg had 4 Se at 2.55 Å. At a charge of +1, it has 4 Se at 2.78 Å, where Mg had 4 Se at 2.55 Å. At a charge of 0 the defect has the localised electron. 58% of its orbital is on one Bi, with 17% on one Se nearby. The Bi's 4 bonds to Se, of 2.78 Å, lengthen by between 0.00 and 0.42 Å. The Bi moves 0.60 Å relative to those neighbours.", "At a charge of −1 it or the atoms near it can rearrange, but the best such structure that was found misses being stable by 0.23 eV where it comes nearest: it has 1 Zn at 2.65 Å and 3 Se at 2.82 to 2.86 Å, where Mg had 4 Se at 2.55 Å (of which 1 Se is now 3.38 Å away), and lies 0.7 Å off the site, and one Zn atom has moved 1.0 Å towards the defect's site.", "These energies put the crystal 14 meV per atom above its competing phases of other formulas, which is within the functional's error, so it is taken as level with them, which narrows the chemical potentials' range or fixes them.", "At a charge of 0 the defect can capture a hole from the valence-band top, which frees 2.08 eV. The atoms then move, by 10.0 amu^½ Å in mass-weighted distance, and give 0.75 eV to phonons, so the emission peaks at 1.32 eV. Of that relaxation, 0.11 eV is the correction for the cell's size, mostly for the ions' polarisation beyond it. The motion and its forces are only those within the cell. By the forces that set off that motion, the phonons' mean energy is 13 meV, and so the Huang–Rhys factor is 58. That makes the band 0.23 eV wide at half its height in the cold, and 0.47 eV at 300 K. The two states' parabolas cross 0.58 eV up, which is the classical barrier to capture without light. Any error in HSE06's gap passes into these energies. Stiff modes rule the phonons' mean energy, so the Huang–Rhys factor is a lower bound. In our tests of an earlier version of this method in GaN, emission peaks were 0.15 to 0.9 eV too low, or 4 to 26% of its gap.", "Spin–orbit coupling is left out, and could move a level in the 6p shell of Bi by half an eV or more, though hardly one in its 6s shell.", "At a charge of +2 the last hole lies on the host, is repelled by the defect, and is bound by less than the valence-band top moves from r²SCAN to HSE06, so that charge isn't counted. Whether a charge more positive than +1 is stable isn't known, since that turns on an energy that this method can't give.", "These numbers aren't settled, and are only for information. With the Fermi level at the valence-band top, the formation energy came out at 0.09 eV at a charge of +3 and −0.42 eV at +2. Counted from the valence-band top, the runs put the level (+2/+1) at 0.16 eV.", "With the Fermi level at the valence-band top, the formation energy is 11.18 eV at a charge of −3. By these runs that charge is never stable, and in a larger cell the defect may not keep it.", "With the Fermi level less than 0.26 eV above the valence-band top its energy is below zero, so it would form until it had pushed the Fermi level back.", "HSE06 often makes so wide a gap too narrow, by a few tenths of an eV or, in the widest, by over 2 eV, so levels may lie further from one edge or both than is given, and one just inside the true gap may be missed. The edges' error also passes into the formation energies of charged states, and of those with a shallow or localised carrier.", "The chemical potentials rest on energies at 0 K in r²SCAN, by our DFT code, of the elements, the host and any competing phases, each relaxed within its symmetry and searched for lower magnetic states in small cells. Those phases were picked from lists of known and predicted crystals by earlier calculations and learned potentials' estimates, so one may have been missed. Unmeasured cells that seem to be only the host with a little of the guest weren't counted."], "on HSE06": ["Our DFT code then relaxed the perfect cell and nine of the defect's structures in HSE06, on the same lattice. The perfect cell's atoms hardly moved. The valence-band top and the gap of 2.64 eV are HSE06's by our DFT code for the crystal's own cell, whose atoms were relaxed likewise, but on a k-mesh and with its symmetry kept. That hardly changed the gap.", "A charge of +2 isn't counted, since in r²SCAN the last carrier at +2 lies on the host, and is repelled by the defect.", "At each structure's end our DFT code searched for a lower electronic state, with the net spin free. The atoms were held in that search, so it can miss a state that is lower only once they have moved. For the states that count it found none more than 0.03 eV lower.", "At a charge of −2 the defect was also relaxed from the structure and spin that it has in DD-RSH-CAM, which gave no clearly lower state that it holds tightly.", "With r²SCAN, VASP also relaxed the states that are stable or nearly so in a larger supercell, of 96 atoms whose images lie 14.1 Å apart, and corrected them likewise. That changed their energies by −0.06 eV at +2, −0.05 eV at +1, −0.02 eV at 0 and +0.06 eV at −1. HSE06 wasn't run in that cell, and its energies at those charges are given the same changes. Any other charge takes the change of the nearest one that was repeated without a trapped carrier. Where its own electron is spread and not trapped, that state takes the change of the one without it.", "As the Fermi level rises through the gap, the defect's charge seems to go from +2 to +1, then 0. (+2/+1) isn't settled, and came out 0.16 eV above the valence-band top and 2.48 eV below the conduction-band bottom. (+1/0) lies 2.30 eV above the valence-band top and 0.34 eV below the conduction-band bottom. No negative state was found to be stable in the gap (but no starting structure put a second electron into the first one's distortion).", "Counting from the valence-band top, the study from r²SCAN's energies, in the same gap, has (+2/+1) at 0.16 eV; (+1/0) at 2.08 eV. That study's energy at a charge of 0 isn't plain r²SCAN's, whose self-interaction tends to spread a carrier. The trapped electron's energy is taken from its orbital, as calculated in the same structure without that carrier. Not all of that study's levels are settled.", "At a charge of +2, with one unpaired electron and 76% of the atoms' spin on four Se, it has 4 Se at 2.72 Å, where Mg had 4 Se at 2.55 Å. At a charge of +1, it has 4 Se at 2.77 Å, where Mg had 4 Se at 2.55 Å. At a charge of 0, with one unpaired electron and 55% of the atoms' spin on one Bi, it has 4 Se at 2.77 to 3.17 Å, where Mg had 4 Se at 2.55 Å, and lies 0.7 Å off the site.", "At a charge of −1 it can rearrange, but the best such structure that was found misses being stable by 0.03 eV where it comes nearest: it has 1 Zn at 2.67 Å and 3 Se at 2.79 to 2.85 Å, where Mg had 4 Se at 2.55 Å (of which 1 Se is now 3.33 Å away), and lies 0.7 Å off the site, and one Zn atom has moved 1.0 Å towards the defect's site.", "The defect's own relaxation in HSE06 gained 0.03 eV at +3, 0.02 eV at +2, 0.00 eV at +1, 0.01 eV at 0, 0.03 eV at −1, 0.03 eV at −2 and 0.03 eV at −3. With self-interaction taken out, the study in r²SCAN traps an electron 0.56 eV from the conduction-band bottom, at a charge of 0. Methods can differ by half an eV or more on such a carrier, even on one structure.", "At a charge of 0 the defect can capture a hole from the valence-band top, which frees 2.30 eV. The atoms then move, by 10.4 amu^½ Å in mass-weighted distance, and give 0.78 eV to phonons, so the emission peaks at 1.51 eV. Of that relaxation, 0.12 eV is the correction for the cell's size, mostly for the ions' polarisation beyond it. The motion and its forces are only those within the cell. By the forces that set off that motion, the phonons' mean energy is 13 meV, and so the Huang–Rhys factor is 59. That makes the band 0.24 eV wide at half its height in the cold, and 0.48 eV at 300 K. The two states' parabolas cross 0.73 eV up, which is the classical barrier to capture without light. Any error in HSE06's gap passes into these energies. Stiff modes rule the phonons' mean energy, so the Huang–Rhys factor is a lower bound. This hybrid's light, as it's calculated here, wasn't checked against measurement.", "Spin–orbit coupling is left out, and could move a level in the 6p shell of Bi by half an eV or more, though hardly one in its 6s shell. That near the valence-band top, and at so high a charge, (+2/+1) may not lie in the gap at all, given the error of the correction for the cell's size.", "HSE06 often makes so wide a gap too narrow, by a few tenths of an eV or, in the widest, by over 2 eV, so levels may lie further from one edge or both than is given, and one just inside the true gap may be missed."], "on DD-RSH-CAM": ["Our DFT code then relaxed the perfect cell and eight of the defect's structures in DD-RSH-CAM, on the same lattice. The perfect cell's atoms moved by up to 0.02 Å, which gained 0.03 eV, and the defect's structures were given the same moves beforehand. The valence-band top and the gap of 3.37 eV are DD-RSH-CAM's by our DFT code for the crystal's own cell, whose atoms were relaxed likewise, but on a k-mesh and with its symmetry kept. That widened the gap by 0.01 eV. DD-RSH-CAM's share of exact exchange falls from 100% at short range to 17% at long range, which is the inverse of the crystal's electronic permittivity, and is half way between at 0.4 Å.", "A charge of +2 isn't counted, since in r²SCAN the last carrier at +2 lies on the host, and is repelled by the defect.", "At each structure's end our DFT code searched for a lower electronic state, with the net spin free. The atoms were held in that search, so it can miss a state that is lower only once they have moved. For the states that count it found none more than 0.03 eV lower.", "With r²SCAN, VASP also relaxed the states that are stable or nearly so in a larger supercell, of 96 atoms whose images lie 14.1 Å apart, and corrected them likewise. That changed their energies by −0.06 eV at +2, −0.05 eV at +1, −0.02 eV at 0 and +0.06 eV at −1. DD-RSH-CAM wasn't run in that cell, and its energies at those charges are given the same changes. Any other charge takes the change of the nearest one that was repeated without a trapped carrier. Where its own electron is spread and not trapped, that state takes the change of the one without it.", "As the Fermi level rises through the gap, the defect's charge seems to go from +2 to +1, then 0, then −1. (+2/+1) isn't settled, and came out 0.51 eV above the valence-band top and 2.86 eV below the conduction-band bottom. (+1/0) lies 2.64 eV above the valence-band top and 0.73 eV below the conduction-band bottom. (0/−1) lies 3.13 eV above the valence-band top and 0.25 eV below the conduction-band bottom.", "Counting from the valence-band top, the study from r²SCAN's energies, in HSE06's gap of 2.6 eV, has (+2/+1) at 0.16 eV; (+1/0) at 2.08 eV. That puts (+2/+1) 2.48 eV and (+1/0) 0.56 eV below HSE06's conduction-band bottom. That study's energy at a charge of 0 isn't plain r²SCAN's, whose self-interaction tends to spread a carrier. The trapped electron's energy is taken from its orbital, as calculated in the same structure without that carrier. Not all of that study's levels are settled.", "At a charge of +2, with one unpaired electron and 78% of the atoms' spin on four Se, it has 4 Se at 2.71 Å, where Mg had 4 Se at 2.53 Å. At a charge of +1, it has 4 Se at 2.78 Å, where Mg had 4 Se at 2.53 Å. At a charge of 0, with one unpaired electron and 56% of the atoms' spin on one Bi, it has 4 Se at 2.78 to 3.18 Å, where Mg had 4 Se at 2.53 Å, and lies 0.7 Å off the site. At a charge of −1, it has 1 Zn at 2.72 Å and 3 Se at 2.78 to 2.85 Å, where Mg had 4 Se at 2.53 Å (of which 1 Se is now 3.34 Å away), and lies 0.7 Å off the site, and one Zn atom has moved 0.9 Å towards the defect's site.", "At a charge of −3 it can rearrange, but the best such structure that was found misses being stable by 0.58 eV where it comes nearest: it has 2 Zn at 2.68 to 2.74 Å and 2 Se at 2.73 to 3.14 Å, where Mg had 4 Se at 2.53 Å (of which 2 Se are now 3.42 to 3.47 Å away), and lies 1.6 Å off the site, and one Se atom has moved 2.1 Å away from the defect's site.", "The defect's own relaxation in DD-RSH-CAM gained 0.04 eV at +3, 0.02 eV at +2, 0.00 eV at +1, 0.01 eV at 0, 0.05 eV at −1, 0.12 eV at −2 and 0.04 eV at −3. With self-interaction taken out, the study in r²SCAN traps an electron 0.56 eV from the conduction-band bottom, at a charge of 0. Methods can differ by half an eV or more on such a carrier, even on one structure.", "At a charge of 0 the defect can capture a hole from the valence-band top, which frees 2.64 eV. The atoms then move, by 10.7 amu^½ Å in mass-weighted distance, and give 0.82 eV to phonons, so the emission peaks at 1.82 eV. Of that relaxation, 0.12 eV is the correction for the cell's size, mostly for the ions' polarisation beyond it. The motion and its forces are only those within the cell. By the forces that set off that motion, the phonons' mean energy is 14 meV, and so the Huang–Rhys factor is 58. That makes the band 0.26 eV wide at half its height in the cold, and 0.49 eV at 300 K. The two states' parabolas cross 1.0 eV up, which is the classical barrier to capture without light. Any error in DD-RSH-CAM's gap passes into these energies. Stiff modes rule the phonons' mean energy, so the Huang–Rhys factor is a lower bound. This hybrid's light, as it's calculated here, wasn't checked against measurement.", "Spin–orbit coupling is left out, and could move a level in the 6p shell of Bi by half an eV or more, though hardly one in its 6s shell.", "No starting structure put a second electron into the first one's distortion, so a state with two may lie lower than any here, which would deepen its level or add one."]}, "run_times": ["HSE06 single point, with a search for lower states, in our DFT code, 2 runs (48 atoms): 113 to 144 s each on 8 vCPUs (AMD EPYC, Intel Xeon).", "HSE06 relaxation, with a search for lower states, in our DFT code, 10 runs (48 atoms): 54 to 651 s each on 8 vCPUs (AMD EPYC, Intel Xeon).", "HSE06 band edges of the host in our DFT code (8 atoms): 8 s on 16 vCPUs (AMD EPYC).", "HSE06 relaxation of the host's own cell in our DFT code (8 atoms): 14 s on 8 vCPUs (AMD EPYC).", "HSE06 band edges of the host in our DFT code (8 atoms): 13 s on 8 vCPUs (AMD EPYC).", "DD-RSH-CAM single point, with a search for lower states, in our DFT code, 2 runs (48 atoms): 73 to 151 s each on 8 vCPUs (AMD EPYC).", "DD-RSH-CAM relaxation, with a search for lower states, in our DFT code, 9 runs (48 atoms): 108 to 677 s each on 8 vCPUs (AMD EPYC, Intel Xeon).", "DD-RSH-CAM band edges of the host in our DFT code (8 atoms): 13 s on 16 vCPUs (AMD EPYC).", "DD-RSH-CAM relaxation of the host's own cell in our DFT code (8 atoms): 32 s on 8 vCPUs (Intel Xeon).", "DD-RSH-CAM band edges of the host in our DFT code (8 atoms): 18 s on 8 vCPUs (Intel Xeon).", "HSE06 single point of a reference in our DFT code, 2 runs (2 atoms): 16 to 17 s each on 8 vCPUs (AMD EPYC).", "r²SCAN single point, with a search for lower states, in our DFT code, 4 runs (48 atoms): 40 to 270 s each on 8 vCPUs (AMD EPYC, Intel Xeon).", "r²SCAN single point of a reference in our DFT code, 2 runs (2 atoms): 3 to 16 s each on 8 vCPUs (AMD EPYC, Intel Xeon).", "G₀W₀ of the host in our DFT code (8 atoms): 21 s on 16 vCPUs (Intel Xeon).", "G₀W₀ of a doped supercell in our DFT code (48 atoms): 55 s on 16 vCPUs (AMD EPYC)."]}